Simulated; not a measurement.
{"formula": "HgGaAlSe4", "space_group": "I-4", "property": "band gap", "method": {"name": "HSE06, without phonons or spin–orbit coupling, but for the values that name the coupling", "program": "dft", "known_error": "In our tests on 150 semiconductors to which it gave 1 to 4 eV, HSE06 missed the measured gap by 0.3 eV on average, and was up to about 1 eV too narrow in ionic ones."}, "notes": ["The change that spin–orbit coupling makes to the gap is from HSE06 made self-consistent with it.", "In our tests on 16 gaps under 4 eV, HSE06 with the coupling was 0.2 eV narrower than measured on average, and it can be 1 eV narrower in an ionic crystal."], "structure": {"cell": {"a": 5.752, "c": 10.81}, "sites": [["Hg", "2a", 0, 0, 0], ["Ga", "2c", 0, 0.5, 0.25], ["Al", "2b", 0, 0, 0.5], ["Se", "8g", 0.2229, 0.2371, 0.6386]], "relaxed_in": "r²SCAN+rVV10", "starting_structure": "a calculated one from the Open Quantum Materials Database"}, "values": {"band_gap_eV": 2.3, "gap_type": "direct", "valence_top_at": "Γ", "conduction_bottom_at": "Γ", "least_direct_gap_eV": 2.3, "band_gap_with_spin_orbit_eV": 2.16, "least_direct_gap_with_spin_orbit_eV": 2.16}, "ground_state": {"method": "r²SCAN+rVV10", "program": "dft", "energy_above_hull_meV_per_atom": 3, "band_gap_eV": 1.81, "band_gap_with_spin_orbit_eV": 1.69, "magnetic_order": "none"}, "run_times": {"this_property": ["HSE06 single point with band energies (7 atoms, 4×4×4 k-mesh, bands at 1 k-point): 15 s on 16 vCPUs (AMD EPYC).", "HSE06 single point (7 atoms, 3×3×3 k-mesh): 8 s on 16 vCPUs (Intel Xeon).", "HSE06+SOC single point (7 atoms, 3×3×3 k-mesh): 30 s on 16 vCPUs (AMD EPYC).", "Together these used 14 vCPU-minutes."]}}